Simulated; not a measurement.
{"material": "amorphous Zr₀.₉Ti₀.₁O₁.₂₂N₀.₅₂ on GaN", "family": "amorphous insulators on GaN and silicon carbide", "design": {"channel": "GaN", "host": "Zr", "guest": "Ti", "share": 0.1, "nitrogen": 0.3}, "what": "one cell of amorphous Zr₀.₉Ti₀.₁O₁.₂₂N₀.₅₂", "formula": "Ti4Zr34N20O46", "method": "Quenched from the melt with the learned potential PET-MAD, which also gave the vibrations, and relaxed with its cell in r²SCAN (our DFT code). The gap with vibrations is from one snapshot, so its difference from the gap at rest is noisy. A gap is at Γ. It passes over one filled level for every 20 anions, and up to as many empty ones that are spread over fewer than ten atoms. The optical permittivity is from r²SCAN in VASP.", "check_against_measurements": {"summary": "Barriers for holes were compared with 18 photoemission values from three groups, mostly of simple oxides on GaN. A change of insulator within one group's values was 0.63 eV off, against 1.03 eV for predicting no change, but among the metal oxides alone it was hardly better than predicting no change. Barriers for electrons failed the same check (1.6 eV off, no better than no change), and oxynitrides, the interface's own dipole and the other properties are unchecked.", "properties": {"barrier for holes": {"bar": "missed, with an error in a change of 0.63 eV, where 0.5 was allowed and predicting no change gives 1.03", "least_change_taken_as_resolved": "0.65 eV"}}, "failed": {"barrier for electrons": "an error in a change of 1.63 eV, against a bar of 0.50 and 1.60 for predicting no change"}}, "known_limit": "Against 12 measured cases on GaN and SiC, ten of this method's conduction edges were within about 0.8 eV, as often high as low. MgO's was about 3 eV too low, and that of an oxide of Al and Ti 1.5 eV too high. So a change in the barrier for electrons between insulators was no better than predicting none.", "caveats": ["By our own rule, a cell is partly crystallised if its cations' strongest Bragg peak is over half a perfect crystal's. Glassy ones have 0.15 to 0.4 of it, and some lie between.", "The hybrid's gaps of these glasses can miss those of real films by about 2 eV either way. Silica's is 9.9 eV against a measured 8.9 (Afanas'ev and Stesmans, 2000), and MgO's barriers on GaN are 2.3 eV for holes and 0.1 for electrons, against a measured 1.2 and 2.8 (Supardan and colleagues, 2019)."], "quench_ps": 14.1, "partly_crystallised": false, "density_g_cm3": 5.227, "optical_permittivity_zz": 5.512, "gap_ev": {"r2scan": 3.004, "hse06": 3.847, "dielectric_dependent_pbe0": 4.043, "dielectric_dependent_pbe0_with_vibrations": 4.009}, "cations": {"Ti": {"anions_around": 5.5, "median_bond_angstrom": 1.959}, "Zr": {"anions_around": 6.235, "median_bond_angstrom": 2.158}}, "largest_force_left_ev_angstrom": 0.028, "structure_from_learned_potential": {"lattice_angstrom": [[11.114, 0.0, 0.0], [0.0, 11.114, 0.0], [0.0, 0.0, 11.114]], "sites_fractional": [["Ti", 0.9701, 0.0237, 0.2035], ["Zr", 0.9774, 0.2963, 0.0926], ["O", 0.6994, 0.5645, 0.6088], ["O", 0.4061, 0.2764, 0.8978], ["O", 0.5325, 0.1425, 0.7103], ["O", 0.2873, 0.6561, 0.2934], ["N", 0.4353, 0.0259, 0.5104], ["Zr", 0.1987, 0.7899, 0.1768], ["O", 0.1194, 0.3784, 0.7208], ["Zr", 0.885, 0.6196, 0.696], ["Ti", 0.09, 0.013, 0.7214], ["O", 0.5119, 0.2066, 0.2203], ["Zr", 0.1548, 0.4944, 0.2026], ["Zr", 0.8221, 0.9307, 0.6664], ["Ti", 0.3618, 0.0753, 0.6594], ["Zr", 0.1798, 0.0321, 0.0114], ["O", 0.856, 0.5624, 0.3692], ["O", 0.3472, 0.8001, 0.4801], ["O", 0.2117, 0.0199, 0.5941], ["N", 0.813, 0.3171, 0.4327], ["O", 0.6261, 0.4693, 0.3879], ["Zr", 0.2441, 0.2826, 0.8314], ["Zr", 0.3809, 0.8062, 0.864], ["N", 0.0423, 0.2618, 0.5], ["Zr", 0.4684, 0.4624, 0.5039], ["O", 0.9942, 0.9334, 0.5952], ["N", 0.7682, 0.9159, 0.8444], ["Zr", 0.7225, 0.3755, 0.5934], ["Zr", 0.7205, 0.9282, 0.2975], ["O", 0.3369, 0.8909, 0.2612], ["O", 0.5808, 0.2775, 0.5046], ["N", 0.7566, 0.3467, 0.1537], ["O", 0.6036, 0.4406, 0.9272], ["O", 0.9772, 0.1269, 0.7453], ["Zr", 0.371, 0.5497, 0.0336], ["O", 0.9482, 0.1829, 0.2487], ["Zr", 0.9675, 0.8055, 0.4531], ["Zr", 0.3295, 0.2465, 0.2215], ["O", 0.8311, 0.9349, 0.1424], ["O", 0.3738, 0.36, 0.3926], ["N", 0.9721, 0.485, 0.1365], ["N", 0.9019, 0.4437, 0.6414], ["Zr", 0.2675, 0.9759, 0.4173], ["Zr", 0.9504, 0.3063, 0.7754], ["O", 0.5004, 0.7083, 0.7099], ["N", 0.5093, 0.8994, 0.9655], ["O", 0.7626, 0.6027, 0.8351], ["Zr", 0.6068, 0.1027, 0.5304], ["O", 0.6897, 0.1004, 0.3567], ["O", 0.2516, 0.1607, 0.3706], ["N", 0.484, 0.6572, 0.1579], ["O", 0.0894, 0.2745, 0.9318], ["O", 0.3353, 0.4218, 0.1518], ["Zr", 0.595, 0.7566, 0.0618], ["O", 0.0415, 0.6458, 0.5485], ["Zr", 0.5729, 0.2705, 0.846], ["Zr", 0.5934, 0.5708, 0.7828], ["O", 0.6371, 0.9415, 0.6381], ["N", 0.24, 0.8563, 0.991], ["N", 0.1176, 0.962, 0.1851], ["Zr", 0.4574, 0.7591, 0.3075], ["N", 0.3253, 0.1119, 0.0898], ["N", 0.8236, 0.7629, 0.5782], ["Zr", 0.6652, 0.3052, 0.304], ["O", 0.0311, 0.6219, 0.8085], ["O", 0.5114, 0.6413, 0.4588], ["O", 0.2942, 0.4759, 0.8618], ["O", 0.5416, 0.4223, 0.6839], ["O", 0.9804, 0.0817, 0.0301], ["Zr", 0.7604, 0.4656, 0.0227], ["Zr", 0.2185, 0.3148, 0.4954], ["Zr", 0.5921, 0.991, 0.8284], ["Zr", 0.2063, 0.6427, 0.4554], ["O", 0.7947, 0.0904, 0.5729], ["N", 0.605, 0.1275, 0.9556], ["O", 0.9164, 0.9754, 0.3643], ["O", 0.7508, 0.2829, 0.744], ["N", 0.2969, 0.5265, 0.5747], ["N", 0.5775, 0.8907, 0.1945], ["O", 0.1422, 0.31, 0.172], ["O", 0.3053, 0.246, 0.6503], ["N", 0.4152, 0.9317, 0.7373], ["Zr", 0.9648, 0.4379, 0.4615], ["Zr", 0.9045, 0.6453, 0.1941], ["Ti", 0.1109, 0.7514, 0.9137], ["Zr", 0.1962, 0.5479, 0.7326], ["N", 0.1374, 0.4714, 0.3899], ["O", 0.4902, 0.6556, 0.9231], ["O", 0.8802, 0.3626, 0.9329], ["O", 0.612, 0.8295, 0.4247], ["N", 0.2114, 0.6283, 0.061], ["O", 0.1422, 0.8411, 0.4249], ["Zr", 0.5029, 0.0526, 0.0934], ["Zr", 0.4902, 0.8331, 0.5822], ["N", 0.0468, 0.8998, 0.845], ["O", 0.219, 0.0901, 0.8214], ["Zr", 0.9016, 0.9211, 0.965], ["O", 0.2357, 0.7183, 0.7896], ["Zr", 0.7063, 0.6511, 0.4443], ["Zr", 0.9084, 0.1606, 0.4389], ["O", 0.0573, 0.6978, 0.2735], ["O", 0.7479, 0.6447, 0.0903], ["O", 0.8151, 0.7689, 0.3278], ["O", 0.9811, 0.7608, 0.0332]]}, "structure_after_r2scan": {"lattice_angstrom": [[11.288, -0.056, 0.117], [-0.056, 11.016, -0.014], [0.117, -0.014, 11.011]], "sites_fractional": [["Ti", 0.9702, 0.0243, 0.2004], ["Zr", 0.9801, 0.2987, 0.0911], ["O", 0.707, 0.5672, 0.6113], ["O", 0.402, 0.2819, 0.8991], ["O", 0.5298, 0.1403, 0.7119], ["O", 0.2872, 0.6584, 0.2924], ["N", 0.4353, 0.0225, 0.5117], ["Zr", 0.2017, 0.7923, 0.1767], ["O", 0.1249, 0.3754, 0.7078], ["Zr", 0.8887, 0.6221, 0.696], ["Ti", 0.0856, 0.0151, 0.7155], ["O", 0.5091, 0.2059, 0.2247], ["Zr", 0.1554, 0.4985, 0.2027], ["Zr", 0.8198, 0.9346, 0.6673], ["Ti", 0.3621, 0.0702, 0.6616], ["Zr", 0.1824, 0.0387, 0.0161], ["O", 0.8586, 0.5626, 0.3722], ["O", 0.348, 0.7977, 0.4792], ["O", 0.2134, 0.0146, 0.596], ["N", 0.8151, 0.313, 0.4315], ["O", 0.6308, 0.4677, 0.3934], ["Zr", 0.2446, 0.2852, 0.8282], ["Zr", 0.3769, 0.8017, 0.8698], ["N", 0.042, 0.2596, 0.5013], ["Zr", 0.4686, 0.4599, 0.5074], ["O", 0.9891, 0.9508, 0.5821], ["N", 0.7628, 0.9209, 0.8483], ["Zr", 0.7237, 0.375, 0.5937], ["Zr", 0.7222, 0.9259, 0.2964], ["O", 0.3418, 0.8926, 0.2566], ["O", 0.5828, 0.2754, 0.5054], ["N", 0.7577, 0.342, 0.1529], ["O", 0.6049, 0.4413, 0.9293], ["O", 0.9709, 0.1266, 0.7475], ["Zr", 0.3768, 0.5437, 0.035], ["O", 0.9497, 0.1834, 0.2482], ["Zr", 0.9687, 0.8076, 0.4514], ["Zr", 0.33, 0.2492, 0.2285], ["O", 0.8309, 0.9355, 0.1388], ["O", 0.374, 0.3565, 0.3996], ["N", 0.9751, 0.486, 0.1371], ["N", 0.9025, 0.4446, 0.6389], ["Zr", 0.27, 0.9763, 0.4174], ["Zr", 0.9528, 0.3082, 0.7729], ["O", 0.5012, 0.7058, 0.7118], ["N", 0.5055, 0.8946, 0.9695], ["O", 0.7644, 0.6086, 0.8365], ["Zr", 0.605, 0.0998, 0.5312], ["O", 0.6871, 0.0987, 0.3547], ["O", 0.2493, 0.1594, 0.3743], ["N", 0.4894, 0.6494, 0.1606], ["O", 0.087, 0.282, 0.9246], ["O", 0.3337, 0.4235, 0.1608], ["Zr", 0.5984, 0.7519, 0.0607], ["O", 0.0442, 0.6527, 0.5509], ["Zr", 0.5676, 0.2712, 0.8471], ["Zr", 0.5984, 0.5736, 0.7833], ["O", 0.6361, 0.9373, 0.6414], ["N", 0.2292, 0.8608, 0.9862], ["N", 0.1177, 0.9651, 0.1873], ["Zr", 0.4592, 0.7577, 0.3071], ["N", 0.3269, 0.1134, 0.0934], ["N", 0.8288, 0.7665, 0.579], ["Zr", 0.6668, 0.3009, 0.3051], ["O", 0.0315, 0.6162, 0.8107], ["O", 0.5145, 0.6409, 0.4596], ["O", 0.2908, 0.4768, 0.8601], ["O", 0.5444, 0.4244, 0.6843], ["O", 0.9857, 0.0816, 0.0275], ["Zr", 0.7602, 0.4629, 0.0222], ["Zr", 0.2149, 0.3204, 0.5056], ["Zr", 0.5872, 0.9891, 0.8318], ["Zr", 0.2075, 0.6453, 0.4567], ["O", 0.7878, 0.093, 0.5742], ["N", 0.594, 0.1283, 0.9587], ["O", 0.912, 0.9742, 0.3602], ["O", 0.7467, 0.2863, 0.7465], ["N", 0.298, 0.5273, 0.5744], ["N", 0.5806, 0.8842, 0.1951], ["O", 0.1417, 0.312, 0.1669], ["O", 0.3094, 0.2427, 0.6515], ["N", 0.4128, 0.9284, 0.7415], ["Zr", 0.9641, 0.4346, 0.4572], ["Zr", 0.9075, 0.6478, 0.1895], ["Ti", 0.1031, 0.7575, 0.9038], ["Zr", 0.1958, 0.5502, 0.7339], ["N", 0.1396, 0.4707, 0.3921], ["O", 0.4918, 0.6534, 0.9244], ["O", 0.8818, 0.3637, 0.9318], ["O", 0.6149, 0.8297, 0.4262], ["N", 0.2239, 0.6292, 0.061], ["O", 0.144, 0.8421, 0.4191], ["Zr", 0.4981, 0.0488, 0.1004], ["Zr", 0.4893, 0.8287, 0.5821], ["N", 0.0323, 0.891, 0.8265], ["O", 0.2098, 0.0901, 0.8217], ["Zr", 0.898, 0.9248, 0.9616], ["O", 0.2326, 0.724, 0.7842], ["Zr", 0.7086, 0.6495, 0.4439], ["Zr", 0.9106, 0.1559, 0.4419], ["O", 0.0613, 0.6934, 0.2677], ["O", 0.7498, 0.6404, 0.0938], ["O", 0.8176, 0.7677, 0.3262], ["O", 0.9793, 0.7625, 0.0291]]}, "run_times": ["r²SCAN and HSE06 on the channel's crystal in our DFT code (4 atoms): 11 s on 16 vCPUs (Intel Xeon).", "melt, quench and vibrations of the glass with PET-MAD, 6 runs (104 atoms): 777 to 2,066 s each on 4 vCPUs (AMD EPYC, Intel Xeon).", "r²SCAN relaxation of the glass in our DFT code, 6 runs (104 atoms): 247 to 752 s each on 16 vCPUs (AMD EPYC, Intel Xeon).", "levels of the glass in our DFT code, once with HSE06 and twice with dielectric-dependent PBE0, 6 runs (104 atoms): 214 to 901 s each on 16 vCPUs (AMD EPYC, Intel Xeon).", "melt and quench of the insulator on the channel with PET-MAD, 10 runs (285 atoms): 660 to 2,384 s each on 16 vCPUs (AMD EPYC, Intel Xeon).", "r²SCAN relaxation of the stack in our DFT code, 10 runs (375 atoms): 342 to 733 s each on 16 vCPUs (AMD EPYC, Intel Xeon)."]}